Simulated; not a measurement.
{"formula": "AuAlS2", "space_group": "Pccm", "property": "refractive index and optical absorption", "method": {"name": "r²SCAN+rVV10 by independent particles, moved to HSE06's gap, without excitons, local fields, phonons or spin–orbit coupling", "program": "dft", "known_error": "In our tests on 54 crystals with direct gaps over 1.2 eV, it missed the refractive index measured below the gap by 3% on average, while Abbe numbers were about a quarter too high, and absorption near the edge was often only half the measured."}, "notes": ["Local fields would lower the index and the absorption most for light polarised perpendicular to its layers. In our tests on four layered semiconductors, that index less the one within the layers was 0.2 to 0.6 too high, so a large birefringence may be half the real one, and a small one many times too small or of the wrong sign. If p, d or f levels of Au form a band edge, spin–orbit coupling mixes them, which can shrink the spread between polarisations.", "The onsets share the error of HSE06's gap. In our tests on 150 semiconductors to which it gave 1 to 4 eV, HSE06 missed the measured gap by 0.3 eV on average, and was up to about 1 eV too narrow in ionic ones.", "The remaining notes are on the crystal's structure and ground state.", "The gap in r²SCAN+rVV10 is typically 20 to 30% too narrow, by our tests.", "With spin–orbit coupling a gap in r²SCAN+rVV10 is usually too narrow, so it needn't be nearer the real one than the gap without."], "caution": "Some of these results are doubtful; see the notes after them.", "values": {"refractive_index_at_long_wavelengths": 2.47, "electronic_permittivity": 6.12, "refractive_index_at_589_nm": 2.68, "refractive_index_at_589_nm_by_polarisation": {"along a": 2.34, "along b": 2.69, "along c": 2.97}, "birefringence_at_long_wavelengths": 0.368, "birefringence_at_589_nm": 0.626, "abbe_number": null, "onset_of_direct_absorption_at_1_per_μm_eV": 2.54, "onset_above_band_gap_eV": 0.47, "onset_of_direct_absorption_at_10_per_μm_eV": 2.86, "direct_absorption_at_589_nm_per_μm": 0, "efficiency_of_an_ideal_solar_cell_0.5_μm_thick_by_direct_absorption_percent": 9.1}, "structure": {"cell": {"a": 4.531, "b": 6.5, "c": 5.992}, "sites": [["Au", "2a", 0, 0, 0], ["Al", "2g", 0, 0.5, 0.25], ["S", "4q", 0.2613, 0.3074, 0]], "relaxed_in": "r²SCAN+rVV10", "starting_structure": "a calculated one from the Alexandria database"}, "ground_state": {"method": "r²SCAN+rVV10", "program": "dft", "energy_above_hull_meV_per_atom": 65, "magnetic_order": "none"}, "notes_on_the_results": {"notes": ["Every transition is moved up by 0.51 eV, which makes the least direct gap 2.54 eV, as in HSE06. The band gap in HSE06 is 2.07 eV, and without phonons nothing is absorbed between the two.", "The transition across r²SCAN+rVV10's least direct gap, at Γ, is allowed: its Kane energy 2|p|²/m is 4.29 eV, as a mean over polarisations (0.00 along a, 0.00 along b and 13 along c).", "Some polarisation reaches 1 per μm at 2.54 eV, and at 2.96 eV all of them do, a spread of 0.42 eV. By axis, it is first reached at 2.84 eV along a, 2.96 eV along b and 2.54 eV along c.", "Up to 10 eV, the mean ε₂, smoothed by 0.1 eV, has peaks of 3.7 at 3.9 eV and 8.6 at 7.1 eV.", "The mean index rises by 0.3798 from 656 to 486 nm, for an Abbe number of 4.4, which doesn't count, since the crystal absorbs at or near those wavelengths.", "Sunlight (AM1.5G) offers 13.0 mA/cm² above the band gap of 2.07 eV, of which a film 500 nm thick on a mirror, with no reflection at its front, absorbs 5.6 by direct transitions. With only the radiative loss of a perfect absorber with that gap, a film's efficiency would be 9.1%. With so indirect a gap a real film also absorbs with a phonon's help, as silicon does, and could be far more efficient.", "Spin–orbit coupling, which is left out, narrows the least direct gap by 0.21 eV, and may move the onsets by as much.", "The remaining notes are on the crystal's structure and ground state.", "The crystal's relaxation moved far from the starting structure.", "The crystal lies 65 meV per atom above another structure of this formula, one from OQMD in space group R-3m."]}, "run_times": {"this_property": ["HSE06 single point with band energies (8 atoms, 54 k-points, bands at 3 k-points): 7 s on 16 vCPUs (AMD EPYC).", "r²SCAN+rVV10 single point with independent-particle optics (8 atoms, 96 k-points, 48-point k-mesh for the optics, 68 bands, k·p interpolation between the k-points): 50 s on 4 vCPUs (Intel Xeon).", "r²SCAN+rVV10 single point with independent-particle optics (8 atoms, 96 k-points, 1 k-point for the optics, 14 empty bands): 15 s on 4 vCPUs (Intel Xeon).", "Together these used 6.2 vCPU-minutes."]}}